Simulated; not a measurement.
{"formula": "ScRu6Ga5", "space_group": "Cmmm", "property": "magnetic ground state among collinear orders", "method": {"name": "r²SCAN", "program": "dft", "known_error": "On metals with no moment on V to Ni or in an f shell in our tests, it told rightly whether a magnet has a net moment or is an antiferromagnet in 4 of 7, gave moments to 7 of 18 that have no magnetic order, and made weak magnets' moments several times too large. Its competing phases and elements may have used any of our builds. Put on one zero, their energies agreed within 0.13 meV per atom in nine of ten, but about one magnetic run in fifty ended in another state."}, "notes": ["The moments are spins alone, and a site's is that within a sphere whose radius is about 0.4 of its atom's shortest bond.", "A label such as Ru1 counts that element's sites, in the structure's order."], "caution": "Some of these results are doubtful; see the notes after them.", "values": {"magnetic_order": "ferromagnetic", "kind_of_order_is_decided_in_this_method": false, "net_moment_μB_per_formula_unit": 1.51, "magnetisation_T": 0.11, "site_moments_μB": {"Ru1": 0.14, "Ru2": 0.3}, "spin_polarisation_at_fermi_level_percent": -26, "list_of_orders": [{"order": "parallel spins", "energy_meV_per_magnetic_atom": 0}, {"order": "spins opposed in all of the Ru2–Ru2 pairs at 4.47 Å (0.2 μB on Ru)", "energy_meV_per_magnetic_atom": 1.6}, {"order": "no moments", "energy_meV_per_magnetic_atom": 2.7}]}, "structure": {"cell": {"a": 4.296, "b": 12.847, "c": 6.06}, "sites": [["Sc", "2a", 0, 0, 0], ["Ru", "4l", 0, 0.5, 0.2662], ["Ru", "8n", 0, 0.1739, 0.2528], ["Ga", "2d", 0, 0, 0.5], ["Ga", "4i", 0, 0.3402, 0], ["Ga", "4j", 0, 0.3345, 0.5]], "relaxed_in": "r²SCAN", "starting_structure": "a calculated one from the Alexandria database"}, "ground_state": {"method": "r²SCAN", "program": "dft", "energy_above_hull_meV_per_atom": 8}, "notes_on_the_results": {"notes": ["By their coarse meshes of k-points, the list's energies can be several meV off.", "The polarisation is averaged over about 0.1 eV, and is negative since it favours the minority spin.", "The crystal lies 8 meV per atom above another structure of this formula, one built by analogy with a form of VRu₆Ga₅, in space group Immm.", "The magnetic order is undecided, since the lowest states are too close to rank with confidence. One of them has opposed spins and no net moment, and the values are for another. DFT often gives a metal weak moments that the real one lacks, so this one's may not be real.", "This is the lowest state found from 26 collinear starts. The list's distances and energies, per magnetic atom, are from rougher runs with fewer k-points, on the structure relaxed from parallel spins. With the full k-points, and relaxed only where that promised a gain, the best other state lies 1.9 meV per magnetic atom higher. The atoms that count as magnetic here are 2/3 of the Ru."]}}